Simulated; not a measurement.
{"material": "Al₃Sc(111) on IrO₂(110) (rutile structure)", "family": "metal films on ceramics with which they would react", "design": {"metal": "Al3Sc(111)", "substrate": "IrO2(110)"}, "interface": "Al₃Sc(111) on IrO₂(110) (rutile structure)", "metal_structure": "L1₂", "model": "A clean film on a clean face, at 0 K. It is strained to a common cell with at least six of its atoms to a layer, and never to a smaller one or a multiple of that, even where the two lattices match, so it usually meets the face at many different sites. The work of adhesion is the work to part them, or twice the metal's surface energy if that is less. The contact angle follows from it by the Young–Dupré equation.", "method": "r²SCAN+rVV10 with PAW at 450 eV, in the DFT code. The learned potential PET-MAD searched for the face's reconstruction and the film's placing, and DFT relaxed the lowest that it found, with the ceramic's lower half held and the film's outer layers rigid. There is no dipole correction. Each material's crystal and surface energy, and an insulator's band edges, were calculated once beforehand, and aren't among this design's timed runs.", "check_against_measurements": {"summary": "This method failed its check. On 45 pairs that would react, changes in the work of adhesion were 1.3 J/m² from those of liquid drops, mostly read at second hand, where 0.45 was allowed and predicting none gives 0.94. Under half of the large changes had the right sign. The drops' works were divided by 0.78, for temperature. A real drop lies on the products of its reaction, while this film lies on the unreacted crystal. The angle was not scored, and the height and any barrier are unchecked.", "properties": {}}, "known_limit": "There is no Hubbard U, and no spin unless the metal is a magnet, so the oxide's metal ions at the cut face may be poorly described.", "warnings": ["The film is perfectly ordered, and none of its elements is let gather at a face. Its contact angle is only formal.", "To fit the cell, the film is strained by over 7% in one direction, far more than a thick film would hold. The work to part is that strained film's, while the metal's surface energy, which sets the contact angle and caps the work of adhesion, is the unstrained one."], "work_of_adhesion_J_per_m2": 3.0, "work_to_part_J_per_m2": 4.16, "work_to_part_before_sides_relax_J_per_m2": 5.72, "work_to_part_by_PET_MAD_J_per_m2": 3.77, "contact_angle_degrees": 0, "metal_surface_energy_J_per_m2": 1.5, "ceramic_surface_energy_mean_of_both_faces_J_per_m2": 2.08, "first_layer_above_highest_ceramic_atom_angstrom": 0.95, "first_layer_to_nearest_ceramic_atom": {"Al–O": {"least_angstrom": 1.75, "mean_angstrom": 2.21}, "Al–Ir": {"least_angstrom": 2.45, "mean_angstrom": 2.68}, "Sc–O": {"least_angstrom": 2.06, "mean_angstrom": 2.1}, "Sc–Ir": {"least_angstrom": 2.69, "mean_angstrom": 2.7}}, "in_the_top_angstrom_of_a_cell_of_the_bare_face": "1 O", "area_angstrom2": 60.0, "film_principal_strains": [0.0965, -0.0516], "angle_as_laid_between_film_shortest_in_plane_bond_and_face_shortest_repeat_degrees": 33.7, "k_mesh": [4, 3, 1], "crystals": ["IrO₂ is indexed in P42/mnm, with a = 4.473 Å, c = 3.159 Å, as DFT relaxed it. It started from the Crystallography Open Database's entry 2101854, which PET-MAD relaxed first.", "Al₃Sc is indexed in Pm-3m, with a = 4.079 Å, as DFT relaxed it. It started from the Materials Project's entry mp-2121, which PET-MAD relaxed first."], "structure_relaxed_by_PET_MAD": {"cell_angstrom": [[-6.326, 0.0, 0.0], [0.0, -9.477, 0.0], [0.0, 0.0, 28.084]], "elements": ["O", "O", "O", "O", "O", "O", "O", "O", "O", "Ir", "Ir", "Ir", "Ir", "Ir", "Ir", "O", "O", "O", "O", "O", "O", "O", "O", "O", "O", "O", "O", "Ir", "Ir", "Ir", "Ir", "Ir", "Ir", "O", "O", "O", "O", "O", "O", "O", "O", "O", "O", "O", "O", "Ir", "Ir", "Ir", "Ir", "Ir", "Ir", "O", "O", "O", "Al", "Al", "Al", "Al", "Al", "Al", "Sc", "Sc", "Al", "Al", "Al", "Al", "Al", "Al", "Sc", "Sc", "Al", "Al", "Al", "Al", "Al", "Al", "Sc", "Sc", "Al", "Al", "Al", "Al", "Al", "Al", "Sc", "Sc"], "positions_angstrom": [[-3.16, -6.317, 5.5], [-3.16, -3.158, 5.5], [-3.16, -9.477, 5.5], [-5.11, -4.738, 6.649], [-5.11, -1.579, 6.649], [-5.11, -7.897, 6.649], [-1.201, -4.738, 6.635], [-1.201, -1.579, 6.635], [-1.201, -7.897, 6.635], [-6.318, -6.318, 6.73], [-6.318, -3.158, 6.73], [-6.318, -9.477, 6.73], [-3.156, -4.738, 6.664], [-3.156, -1.579, 6.664], [-3.156, -7.897, 6.664], [-3.156, -6.318, 7.898], [-3.156, -3.159, 7.898], [-3.156, -9.477, 7.898], [-0.038, -6.318, 8.64], [-0.038, -3.159, 8.64], [-0.038, -0.0, 8.64], [-1.953, -4.739, 9.856], [-1.953, -1.58, 9.856], [-1.953, -7.898, 9.856], [-4.373, -4.739, 9.856], [-4.373, -1.58, 9.856], [-4.373, -7.898, 9.856], [-3.163, -6.318, 9.856], [-3.163, -3.159, 9.856], [-3.163, 0.0, 9.856], [0.0, -4.739, 9.856], [0.0, -1.58, 9.856], [0.0, -7.898, 9.856], [-6.302, -6.346, 11.101], [-6.288, -3.141, 11.078], [-6.303, 0.015, 11.117], [-3.196, -6.344, 11.832], [-3.241, -3.172, 11.779], [-3.215, 0.018, 11.816], [-5.126, -4.737, 13.003], [-5.082, -1.602, 13.414], [-5.133, -7.852, 13.454], [-1.231, -4.726, 12.843], [-1.202, -1.593, 13.057], [-1.252, -7.875, 13.392], [-0.031, -6.251, 13.242], [-0.02, -3.198, 13.179], [-0.014, 0.001, 13.345], [-3.175, -4.735, 12.968], [-3.174, -1.592, 12.954], [-3.196, -7.908, 13.068], [-3.026, -6.218, 14.528], [-3.281, -3.127, 14.431], [-3.036, -9.583, 14.283], [-7.834, -7.217, 15.201], [-4.906, -11.868, 15.212], [-9.343, -4.581, 15.636], [-6.112, -9.398, 15.772], [-6.502, -4.593, 15.345], [-9.797, -9.375, 15.969], [-4.835, -6.933, 15.422], [-7.918, -11.351, 15.089], [-4.837, -8.522, 17.997], [-7.89, -3.872, 17.769], [-6.415, -6.223, 17.85], [-9.45, -11.085, 17.881], [-9.525, -6.254, 17.914], [-6.398, -11.041, 17.84], [-7.93, -8.6, 17.875], [-4.793, -3.934, 17.866], [-4.782, -5.541, 20.229], [-7.946, -10.28, 20.229], [-9.527, -7.91, 20.229], [-6.364, -12.649, 20.229], [-6.364, -7.91, 20.229], [-9.527, -12.649, 20.229], [-7.946, -5.541, 20.229], [-4.782, -10.28, 20.229], [-7.946, -7.12, 22.584], [-4.782, -11.859, 22.584], [-9.527, -4.751, 22.584], [-6.364, -9.49, 22.584], [-6.364, -4.751, 22.584], [-9.527, -9.49, 22.584], [-4.782, -7.12, 22.584], [-7.946, -11.859, 22.584]]}, "structure_relaxed_by_DFT": {"cell_angstrom": [[-6.326, 0.0, 0.0], [0.0, -9.477, 0.0], [0.0, 0.0, 28.084]], "elements": ["O", "O", "O", "O", "O", "O", "O", "O", "O", "Ir", "Ir", "Ir", "Ir", "Ir", "Ir", "O", "O", "O", "O", "O", "O", "O", "O", "O", "O", "O", "O", "Ir", "Ir", "Ir", "Ir", "Ir", "Ir", "O", "O", "O", "O", "O", "O", "O", "O", "O", "O", "O", "O", "Ir", "Ir", "Ir", "Ir", "Ir", "Ir", "O", "O", "O", "Al", "Al", "Al", "Al", "Al", "Al", "Sc", "Sc", "Al", "Al", "Al", "Al", "Al", "Al", "Sc", "Sc", "Al", "Al", "Al", "Al", "Al", "Al", "Sc", "Sc", "Al", "Al", "Al", "Al", "Al", "Al", "Sc", "Sc"], "positions_angstrom": [[-3.16, -6.317, 5.5], [-3.16, -3.158, 5.5], [-3.16, -9.477, 5.5], [-5.11, -4.738, 6.649], [-5.11, -1.579, 6.649], [-5.11, -7.897, 6.649], [-1.201, -4.738, 6.635], [-1.201, -1.579, 6.635], [-1.201, -7.897, 6.635], [-6.318, -6.318, 6.73], [-6.318, -3.158, 6.73], [-6.318, -9.477, 6.73], [-3.156, -4.738, 6.664], [-3.156, -1.579, 6.664], [-3.156, -7.897, 6.664], [-3.156, -6.318, 7.898], [-3.156, -3.159, 7.898], [-3.156, -9.477, 7.898], [-0.038, -6.318, 8.64], [-0.038, -3.159, 8.64], [-0.038, -0.0, 8.64], [-1.953, -4.739, 9.856], [-1.953, -1.58, 9.856], [-1.953, -7.898, 9.856], [-4.373, -4.739, 9.856], [-4.373, -1.58, 9.856], [-4.373, -7.898, 9.856], [-3.163, -6.318, 9.856], [-3.163, -3.159, 9.856], [-3.163, 0.0, 9.856], [0.0, -4.739, 9.856], [0.0, -1.58, 9.856], [0.0, -7.898, 9.856], [-6.312, -6.349, 11.084], [-6.292, -3.135, 11.069], [-6.292, 0.013, 11.106], [-3.191, -6.334, 11.82], [-3.248, -3.173, 11.774], [-3.184, 0.02, 11.797], [-5.154, -4.73, 12.876], [-5.095, -1.602, 13.406], [-5.126, -7.839, 13.412], [-1.236, -4.723, 12.77], [-1.209, -1.576, 13.072], [-1.248, -7.875, 13.374], [-0.039, -6.243, 13.217], [-0.038, -3.194, 13.163], [-0.01, 0.01, 13.342], [-3.19, -4.732, 12.959], [-3.191, -1.584, 12.932], [-3.185, -7.911, 13.028], [-3.031, -6.261, 14.465], [-3.304, -3.114, 14.414], [-3.027, -9.576, 14.252], [-7.816, -7.183, 15.159], [-4.934, -11.886, 15.156], [-9.37, -4.587, 15.586], [-6.136, -9.392, 15.779], [-6.524, -4.605, 15.321], [-9.793, -9.344, 15.925], [-4.863, -6.909, 15.348], [-7.89, -11.376, 15.077], [-4.865, -8.515, 17.947], [-7.91, -3.877, 17.726], [-6.482, -6.239, 17.747], [-9.506, -11.106, 17.795], [-9.504, -6.278, 17.822], [-6.383, -11.067, 17.779], [-7.942, -8.636, 17.819], [-4.812, -3.985, 17.77], [-4.795, -5.554, 20.148], [-7.958, -10.292, 20.148], [-9.539, -7.923, 20.148], [-6.376, -12.662, 20.148], [-6.376, -7.923, 20.148], [-9.539, -12.662, 20.148], [-7.958, -5.554, 20.148], [-4.795, -10.292, 20.148], [-7.958, -7.133, 22.504], [-4.795, -11.872, 22.504], [-9.539, -4.764, 22.504], [-6.376, -9.502, 22.504], [-6.376, -4.764, 22.504], [-9.539, -9.502, 22.504], [-4.795, -7.133, 22.504], [-7.958, -11.872, 22.504]]}, "work_of_adhesion_is_capped": "The calculated work to part is larger than the metal's own work of cohesion, so the work of adhesion is the latter. The work to part is the interface's, and a margin of under about 0.1 J/m² doesn't settle which would break first.", "notes_on_the_results": {"warnings": ["The ceramic's highest atom, from which the height is taken, is one O that stands 0.25 Å higher than the top of the bare face. It needn't have risen alone.", "By PET-MAD's energies of known phases, these two would react, by 1.87 eV an atom. This is their contact before any new phase has grown."]}, "run_times": ["search of a film's placings with PET-MAD (86 atoms): 80 s on 16 vCPUs (AMD EPYC).", "r²SCAN+rVV10 relaxation of a slab, 5 runs (32 to 86 atoms): 33 to 246 s each on 16 vCPUs (AMD EPYC)."]}